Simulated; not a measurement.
{"formula": "FePO4", "space_group": "P3_121", "property": "electric field gradients and quadrupole couplings", "method": {"name": "r²SCAN+U (U = 2.5 eV on Fe)", "program": "dft", "known_error": "In our tests on 74 crystals, none a known magnet or with a U, 83 quadrupole couplings lay typically 10% from the measured ones, but small ones can be far off, and in four salts with nearly degenerate d orbitals Fe's Mössbauer splittings were mostly 1.6 to 3 times too large."}, "notes": ["The gradients are for atoms at rest. Vzz is the tensor's principal value of largest size. A coupling is the size of eQVzz/h, for the isotope's tabulated quadrupole moment Q (Stone, IAEA, INDC(NDS)-0833, 2021). A site's number counts its element's sites in the structure's order.", "The gradients are those of the magnetic state, whose order, uneven filling of the orbitals or slight distortion can give a site a gradient or an asymmetry that the structure's symmetry forbids. Where it makes a site's atoms differ, the largest is given. An NQR line leaves out the hyperfine field of that order, which would split it.", "The remaining notes are on the crystal's structure and ground state.", "A real form can lie above another if it is made at high pressure or temperature. DFT can also misrank two forms, as r²SCAN puts rutile above anatase, and hcp Co above bcc.", "In our tests on oxides, the gap in r²SCAN with a U missed measured ones by 0.5 eV on average, and was about as often too wide as too narrow.", "r²SCAN+U can choose the wrong magnetic order, or give one to a crystal that really has none."], "caution": "The crystal's structure or ground state is in some doubt; see the notes after the results.", "values": {"sites": {"Fe": {"Vzz_1e21_V_per_m2": 3.28, "asymmetry": 0.25}, "P": {"Vzz_1e21_V_per_m2": -0.34, "asymmetry": 0.6}, "O1": {"Vzz_1e21_V_per_m2": 9.67, "asymmetry": 0.23, "Vzz_axis": "towards a neighbouring P", "isotope": "17O", "quadrupole_coupling_size_MHz": 5.98, "highest_NQR_line_MHz": 1.78}, "O2": {"Vzz_1e21_V_per_m2": 9.62, "asymmetry": 0.2, "Vzz_axis": "towards a neighbouring P", "isotope": "17O", "quadrupole_coupling_size_MHz": 5.95, "highest_NQR_line_MHz": 1.77}}}, "structure": {"cell": {"a": 5.044, "c": 11.308}, "sites": [["Fe", "3a", 0.4571, 0, "1/3"], ["P", "3b", 0.455, 0, "5/6"], ["O", "6c", 0.0969, 0.6799, 0.2708], ["O", "6c", 0.1444, 0.7348, 0.7931]], "relaxed_in": "r²SCAN+U (U = 2.5 eV on Fe)", "starting_structure": "a measured one from the Crystallography Open Database"}, "ground_state": {"method": "r²SCAN+U", "program": "dft", "energy_above_hull_meV_per_atom": 16, "magnetic_order": "antiferromagnetic"}, "notes_on_the_results": {"notes": ["By Löwdin's projections, O1's p orbital along the axis of Vzz holds 1.58 electrons, and the two across it 1.79 each on average; O2's p orbital along the axis of Vzz holds 1.57 electrons, and the two across it 1.79 each on average. These counts move charge from anions to cations, so they compare only between sites with like neighbours, and to about 0.03 electron. In our tests such counts followed large changes of a gradient, but not always those of about 10%.", "The remaining notes are on the crystal's structure and ground state.", "The crystal lies 16 meV per atom above another structure of this formula, one from the Materials Project in space group P-1."]}, "run_times": {"this_property": ["r²SCAN+U single point with electric field gradients (36 atoms, 128 k-points, spin-polarised): 39 s on 16 vCPUs (AMD EPYC).", "r²SCAN+U single point (36 atoms, 128 k-points, spin-polarised): 42 s on 16 vCPUs (AMD EPYC).", "Together these used 22 vCPU-minutes."]}}